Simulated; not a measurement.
{"formula": "Th2Mn2Ge2C", "space_group": "C2/m", "property": "magnetic ground state among collinear orders", "method": {"name": "r²SCAN", "program": "dft", "known_error": "On metals of V to Ni other than oxides and halides in our tests, it told rightly whether a magnet has a net moment or is an antiferromagnet in 82 of 96, made strong magnets' net moments 14% too large on average, and gave moments to 13 of 22 that have no magnetic order. Its competing phases and elements may have used any of our builds. Put on one zero, their energies agreed within 0.13 meV per atom in nine of ten, but about one magnetic run in fifty ended in another state."}, "notes": ["The moments are spins alone, and a site's is that within a sphere whose radius is about 0.4 of its atom's shortest bond.", "The values with spin–orbit coupling rest on a further run, with no atom moved and the spins started along c. All the others leave it out.", "Plain r²SCAN's moments in the antiferromagnetic metals that we tested were about right where the measured ones are large, but 1 to 2 μB too high where those are about 2 μB or less. Plain r²SCAN also gives moments, small or large, to many metals that have no magnetic order."], "caution": "Some of these results are doubtful; see the notes after them.", "structure": {"cell": {"a": 12.015, "b": 4.031, "c": 7.169, "beta": 130.14}, "sites": [["Th", "4i", 0.4441, 0, 0.1745], ["Mn", "4i", 0.1949, 0, 0.3134], ["Ge", "4i", 0.1611, 0, 0.6303], ["C", "2a", 0, 0, 0]], "relaxed_in": "r²SCAN", "starting_structure": "a calculated one from the Open Quantum Materials Database"}, "values": {"magnetic_order": "antiferromagnetic", "kind_of_order_is_decided_in_this_method": true, "net_moment_μB_per_formula_unit": 0.0, "site_moments_μB": {"Mn": [2.86, -2.86]}, "with_spin_orbit": {"sizes_of_spin_moments_μB": {"Mn": 2.85}}, "without_it_on_the_same_k_points": {"sizes_of_spin_moments_μB": {"Mn": 2.86}}, "list_of_orders": [{"order": "the ground state's order (spins opposed in all of the Mn–Mn pairs at 2.88 Å, none at 3.99 Å, all at 4.02 Å, none at 5.82 Å and none at 6.86 Å)", "energy_meV_per_magnetic_atom": -123}, {"order": "spins opposed in none of the Mn–Mn pairs at 2.88 Å, none at 3.99 Å, all at 4.02 Å, all at 5.82 Å and all at 6.86 Å", "energy_meV_per_magnetic_atom": -108}, {"order": "spins opposed in none of the Mn–Mn pairs at 2.88 Å, none at 3.99 Å, all at 4.02 Å, none at 5.82 Å and none at 6.86 Å", "energy_meV_per_magnetic_atom": -106}, {"order": "spins opposed in all of the Mn–Mn pairs at 2.88 Å, none at 3.99 Å, all at 4.02 Å, all at 5.82 Å and all at 6.86 Å", "energy_meV_per_magnetic_atom": -93}, {"order": "parallel spins", "energy_meV_per_magnetic_atom": 0}]}, "ground_state": {"method": "r²SCAN", "program": "dft", "energy_above_hull_meV_per_atom": 17}, "notes_on_the_results": {"notes": ["By their coarse meshes of k-points, the list's energies can be several meV off.", "Spins are opposed in all of the Mn–Mn pairs at 2.90 Å and in all at 3.87 Å.", "This is the lowest state found from 19 collinear starts. The list's distances and energies, per Mn, are from rougher runs with fewer k-points, on the structure relaxed from parallel spins. With the two compared states relaxed and with the full k-points, this state lies 188 meV per Mn below parallel spins. The list leaves out further states, from −80 up."]}}